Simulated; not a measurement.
{"formula": "Sr2Pd2Ge", "space_group": "C2/c", "property": "Bader charges", "method": {"name": "r²SCAN, with Bader's analysis of the density", "program": "our DFT code", "known_error": "In our tests on over 100 crystals, our DFT code's and VASP's mean charges of an element differed by 0.01 e in the median, and by about 0.3 e at most, in perchlorates, where our DFT code's match a calculation with all the electrons."}, "notes": ["A Bader charge is not an oxidation state: in a salt it's usually smaller, and in an alloy it also counts how the atoms share the space.", "Our own script averages the atoms' charges, and gives any maximum of the density on a bond between two like atoms of a non-metal or metalloid to those atoms.", "Electrons between the atoms, as in an electride, count as an atom's unless the density has a maximum there."], "caution": "The crystal's structure or ground state is in some doubt; see the notes after the results.", "structure": {"cell": {"a": 9.998, "b": 5.892, "c": 8.265, "beta": 102.19}, "sites": [["Sr", "8f", 0.152, 0.1302, 0.1517], ["Pd", "8f", 0.123, 0.3724, 0.5014], ["Ge", "4e", 0, 0.613, 0.25]], "relaxed_in": "r²SCAN", "starting_structure": "a calculated one from the Alexandria database"}, "values": {"mean_charges_e": {"Sr": 1.32, "Pd": -1.02, "Ge": -0.61}, "mean_basin_volumes_Å3": {"Sr": 19.8, "Pd": 26.4, "Ge": 26.6}}, "ground_state": {"method": "r²SCAN", "program": "our DFT code", "energy_above_hull_meV_per_atom": 45, "magnetic_order": "none"}, "notes_on_the_results": {"notes": ["The remaining notes are on the crystal's structure and ground state.", "The crystal lies 45 meV per atom above another structure of this formula, one built by analogy with a form of Ca₂Pd₂Ge, in space group Fdd2."]}, "run_times": {"this_property": ["Our DFT code, r²SCAN single point with Bader charges (10 atoms, 405 k-points): 14 s on 16 vCPUs (AMD EPYC)."]}}